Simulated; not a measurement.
{"formula": "Tm2Cu2O5", "space_group": "Pna2_1", "property": "phonon spectrum", "method": {"name": "harmonic phonons by finite displacements in r²SCAN", "program": "Our DFT code for the forces and phonopy 4.13 for the interpolation, with our own scripts for the force constants and sums", "known_error": "In our tests of r²SCAN on magnetic insulators, mostly with a U, the highest optical frequency at Γ, without any longitudinal shift, was typically 1% from the measured one and at worst 35% (17 crystals), and the entropy, which lacks the spins' part, up to 22% too low (4)."}, "notes": ["The force constants are from frozen waves at 8 distinct wavevectors, on a superlattice that is at least 6 Å across.", "The LO–TO splitting is from Born charges and ε∞ found by perturbation theory in our DFT code with PBEsol+U, on the crystal as relaxed in PBEsol+U, with a U of 7 eV on Cu, so the longitudinal modes and the highest frequency are less sure than the rest.", "The optical frequencies at Γ are without the shift of the longitudinal modes.", "On a superlattice under 10 Å across the displacements may be off by 5% or more, since it has few of the long waves on which they rest.", "The sums over the modes are given whether or not the crystal survives to each temperature, and leave out anharmonicity, thermal expansion and the spins' part.", "The sums also lack the part of the 4f electrons that are held in the core.", "An instability between the calculated wavevectors could be missed, as could a weak one to a uniform strain.", "The Debye temperature is that of a Debye spectrum with the same mean frequency, and can lie far from the usual one, which rests on the sound waves.", "The dispersion's lines are in the reciprocal axes of the conventional cell, and run from Γ up to the wave that doubles the primitive cell. A point with * is interpolated, which is least sure for the lowest branches, and can make a real mode imaginary. At ζ = 0 the longitudinal modes have their shift for that direction. On a superlattice under 10 Å across, a low mode with * can be off by half or more, as one was in our test of HfVGe. Only the lowest and the highest modes are listed, and … stands for the rest.", "Wavevectors q are in the reciprocal axes of the conventional cell.", "Our tests of these vibrations against measurement had no crystal with a partly filled 4f shell in the core.", "The remaining notes are on the crystal's structure and ground state.", "Tm is calculated as trivalent, with its 4f electrons held in the core, so their moment and levels are left out. Its PAW file is pslibrary's, regenerated with an added f projector that was set by agreement with VASP.", "Tm's empty 4f level may really lie below the conduction band, and narrow the gap.", "r²SCAN can choose the wrong magnetic order, or give one to a crystal that really has none."], "caution": "The crystal's structure or ground state is in some doubt; see the notes after the results.", "values": {"has_imaginary_modes": false, "highest_frequency_cm-1": 647, "optical_frequencies_at_gamma_cm-1": [57, 61, 62, 65, 67, 73, 74, 77, 78, 82, 86, 89, 92, 112, 114, 115, 120, 121, 121, 122, 123, 125, 133, 134, 134, 136, 153, 154, 155, 168, 176, 177, 192, 193, 194, 194, 205, 206, 212, 216, 216, 250, 250, 251, 260, 295, 298, 299, 303, 304, 310, 313, 318, 320, 326, 326, 328, 331, 348, 357, 357, 363, 364, 364, 366, 368, 375, 375, 377, 380, 387, 398, 401, 414, 418, 424, 429, 429, 445, 445, 449, 457, 483, 490, 500, 500, 512, 513, 524, 528, 529, 530, 538, 551, 552, 555, 597, 601, 617, 625, 633, 634, 640, 641, 642], "highest_longitudinal_frequency_at_gamma_cm-1": 643, "frequencies_at_zone_boundary_cm-1": {"q = (1/2, 0, 0)": [33, 33, 47, 47, 59, 59, 66, 66, 66, 66, 81, 81, 87, 87, 89, 89, 110, 110, 115, 115, 121, 121, 122, 122, 132, 132, 133, 133, 138, 138, 164, 164, 164, 164, 186, 186, 189, 189, 204, 204, 210, 210, 220, 220, 251, 251, 256, 256, 294, 294, 300, 300, 308, 308, 310, 310, 324, 324, 329, 329, 352, 352, 359, 359, 360, 360, 365, 365, 374, 374, 376, 376, 393, 393, 398, 398, 417, 417, 424, 424, 432, 432, 472, 472, 475, 475, 493, 493, 510, 510, 525, 525, 532, 532, 551, 551, 561, 561, 566, 566, 621, 621, 630, 630, 636, 636, 647, 647], "q = (0, 0, 1/2)": [34, 34, 41, 41, 61, 61, 72, 72, 73, 73, 76, 76, 79, 79, 87, 87, 109, 109, 120, 120, 123, 123, 129, 129, 130, 130, 136, 136, 138, 138, 142, 142, 176, 176, 190, 190, 196, 196, 202, 202, 211, 211, 218, 218, 249, 249, 255, 255, 298, 298, 303, 303, 303, 303, 317, 317, 325, 325, 328, 328, 341, 341, 350, 350, 359, 359, 368, 368, 372, 372, 377, 377, 382, 382, 410, 410, 428, 428, 430, 430, 440, 440, 445, 445, 486, 486, 492, 492, 525, 525, 526, 526, 526, 526, 539, 539, 550, 550, 599, 599, 611, 611, 634, 634, 634, 634, 641, 641], "q = (1/2, 0, 1/2)": [44, 44, 44, 44, 54, 54, 54, 54, 78, 78, 78, 78, 98, 98, 98, 98, 109, 109, 109, 109, 122, 122, 122, 122, 130, 130, 130, 130, 141, 141, 141, 141, 179, 179, 179, 179, 200, 200, 200, 200, 215, 215, 215, 215, 254, 254, 254, 254, 297, 297, 297, 297, 309, 309, 309, 309, 329, 329, 329, 329, 347, 347, 347, 347, 365, 365, 365, 365, 373, 373, 373, 373, 397, 397, 397, 397, 426, 426, 426, 426, 447, 447, 447, 447, 486, 486, 486, 486, 519, 519, 519, 519, 539, 539, 539, 539, 566, 566, 566, 566, 624, 624, 624, 624, 642, 642, 642, 642], "q = (0, 1/2, 1/2)": [64, 64, 78, 78, 81, 81, 92, 92, 98, 98, 103, 103, 111, 111, 116, 116, 124, 124, 128, 128, 138, 138, 144, 144, 150, 150, 154, 154, 157, 157, 172, 172, 181, 181, 193, 193, 198, 198, 207, 207, 208, 208, 224, 224, 251, 251, 256, 256, 298, 298, 319, 319, 327, 327, 333, 333, 341, 341, 346, 346, 357, 357, 388, 388, 390, 390, 396, 396, 417, 417, 423, 423, 425, 425, 434, 434, 439, 439, 445, 445, 450, 450, 462, 462, 467, 467, 486, 486, 496, 496, 508, 508, 518, 518, 530, 530, 539, 539, 554, 554, 569, 569, 576, 576, 590, 590, 605, 605], "q = (0, 1/2, 0)": [66, 66, 77, 77, 80, 80, 92, 92, 99, 99, 106, 106, 108, 108, 115, 115, 124, 124, 129, 129, 139, 139, 143, 143, 152, 152, 153, 153, 154, 154, 172, 172, 177, 177, 194, 194, 199, 199, 207, 207, 208, 208, 225, 225, 251, 251, 257, 257, 297, 297, 319, 319, 331, 331, 337, 337, 339, 339, 345, 345, 354, 354, 375, 375, 390, 390, 395, 395, 418, 418, 424, 424, 434, 434, 435, 435, 441, 441, 449, 449, 451, 451, 461, 461, 476, 476, 478, 478, 488, 488, 500, 500, 525, 525, 530, 530, 540, 540, 553, 553, 569, 569, 573, 573, 592, 592, 606, 606], "q = (1/2, 1/2, 1/2)": [68, 68, 73, 73, 87, 87, 89, 89, 99, 99, 99, 99, 110, 110, 114, 114, 127, 127, 128, 128, 141, 141, 145, 145, 151, 151, 153, 153, 159, 159, 163, 163, 193, 193, 196, 196, 198, 198, 202, 202, 213, 213, 214, 214, 252, 252, 256, 256, 304, 304, 305, 305, 328, 328, 336, 336, 340, 340, 343, 343, 373, 373, 377, 377, 392, 392, 395, 395, 418, 418, 424, 424, 427, 427, 431, 431, 439, 439, 443, 443, 455, 455, 459, 459, 476, 476, 476, 476, 498, 498, 503, 503, 521, 521, 528, 528, 547, 547, 556, 556, 565, 565, 571, 571, 592, 592, 606, 606], "q = (1/2, 1/2, 0)": [69, 69, 71, 71, 88, 88, 90, 90, 99, 99, 101, 101, 107, 107, 114, 114, 126, 126, 128, 128, 143, 143, 144, 144, 150, 150, 154, 154, 159, 159, 161, 161, 193, 193, 193, 193, 200, 200, 202, 202, 213, 213, 214, 214, 252, 252, 257, 257, 302, 302, 310, 310, 330, 330, 332, 332, 345, 345, 345, 345, 369, 369, 371, 371, 384, 384, 397, 397, 420, 420, 423, 423, 432, 432, 435, 435, 441, 441, 445, 445, 459, 459, 460, 460, 472, 472, 484, 484, 485, 485, 501, 501, 521, 521, 532, 532, 548, 548, 552, 552, 564, 564, 570, 570, 595, 595, 606, 606]}, "dispersion_cm-1": {"(ζ, 0, 0)": {"ζ = 0": [0, 0, 0, 57, 61, 62, 65, 67, 73, 74, 77, 78, 82, 86, 89, 92, 113, "…", 633, 634, 640, 641, 642], "ζ = 1/4*": [17, 24, 39, 54, 58, 63, 64, 68, 68, 69, 72, 76, 84, 87, 88, "…", 633, 634, 638, 643, 646], "ζ = 1/2": [33, 33, 47, 47, 59, 59, 66, 66, 67, 67, 81, 81, 87, 87, 89, 89, 110, 110, 115, 115, 121, 121, 123, 123, 132, 132, 133, 133, 138, 138, "…", 566, 566, 621, 621, 630, 630, 636, 636, 647, 647]}, "(0, ζ, 0)": {"ζ = 0": [0, 0, 0, 57, 61, 62, 65, 67, 73, 74, 77, 78, 83, 86, 89, 92, 112, "…", 634, 637, 640, 641, 643], "ζ = 1/4*": [55, 57, 77, 79, 79, 80, 84, 85, 88, 92, 95, 104, 104, 109, 110, "…", 603, 607, 616, 618, 625], "ζ = 1/2": [66, 66, 77, 77, 80, 80, 92, 92, 99, 99, 106, 106, 108, 108, 115, 115, 124, 124, 129, 129, 139, 139, 143, 143, 152, 152, 153, 153, 154, 154, "…", 553, 553, 569, 569, 573, 573, 592, 592, 606, 606]}, "(0, 0, ζ)": {"ζ = 0": [0, 0, 0, 57, 62, 62, 65, 69, 73, 74, 77, 78, 82, 87, 89, 92, 112, "…", 633, 634, 640, 641, 642], "ζ = 1/4*": [17, 21, 37, 48, 58, 62, 63, 69, 74, 74, 75, 79, 80, 87, 90, "…", 633, 634, 639, 641, 642], "ζ = 1/2": [34, 34, 41, 41, 61, 61, 72, 72, 73, 73, 76, 76, 79, 79, 87, 87, 109, 109, 120, 120, 123, 123, 129, 129, 130, 130, 136, 136, 138, 138, "…", 599, 599, 611, 611, 634, 634, 634, 634, 641, 641]}}, "density_of_states": {"bin_width_cm-1": 40, "percent_of_modes": [0, 5, 11, 12, 8, 4, 4, 6, 8, 7, 8, 6, 6, 7, 3, 4, 0]}, "mean_frequency_cm-1": 312, "mean_frequency_by_element_cm-1": {"Tm": 135, "Cu": 206, "O": 425}, "debye_temperature_of_the_mean_frequency_K": 599, "widest_gap_cm-1": 26, "branch_groups": [{"branches": 44, "range_cm-1": [0, 225], "kinetic_energy_percent": {"Tm": 52, "Cu": 39}}, {"branches": 4, "range_cm-1": [247, 260], "kinetic_energy_percent": {"Cu": 67, "O": 23}}, {"branches": 60, "range_cm-1": [286, 647], "kinetic_energy_percent": {"O": 92}}], "zero_point_energy_meV_per_atom": 58.0, "vibrational_free_energy_meV_per_atom": {"50 K": 58, "100 K": 56, "200 K": 45, "298 K": 26, "600 K": -70, "1000 K": -254}, "vibrational_entropy_J_per_K_mol_atoms": {"50 K": 1.8, "100 K": 6.1, "200 K": 14.9, "298 K": 22.3, "600 K": 37.7, "1000 K": 50.0}, "isochoric_heat_capacity_J_per_K_mol_atoms": {"50 K": 3.9, "100 K": 9.1, "200 K": 16.5, "298 K": 20.1, "600 K": 23.5, "1000 K": 24.4}, "isochoric_specific_heat_at_298_K_J_per_g_K": 0.332, "mean_on_site_force_constant_N_per_m": {"Tm": 235, "Cu": 208, "O": 185}, "rms_displacement_along_one_axis_at_298_K_Å": {"Tm": 0.068, "Cu": 0.079, "O": 0.078}, "rms_displacement_along_one_axis_at_0_K_Å": {"Tm": 0.03, "Cu": 0.041, "O": 0.054}, "rms_displacement_by_axis_at_298_K_Å": {"Tm": {"a": 0.07, "b": 0.063, "c": 0.071}, "Cu": {"a": 0.069, "b": 0.095, "c": 0.07}, "O": {"a": 0.075, "b": 0.084, "c": 0.076}}}, "structure": {"cell": {"a": 10.696, "b": 3.421, "c": 12.318}, "sites": [["Tm", "4a", 0.0426, 0.2193, 0], ["Tm", "4a", 0.2077, 0.2189, 0.3289], ["Cu", "4a", 0.0111, 0.3431, 0.7172], ["Cu", "4a", 0.2383, 0.1523, 0.6123], ["O", "4a", 0.0714, 0.2798, 0.5661], ["O", "4a", 0.0765, 0.725, 0.3568], ["O", "4a", 0.1248, 0.3272, 0.1645], ["O", "4a", 0.1738, 0.7205, 0.9727], ["O", "4a", 0.1779, 0.2149, 0.7638]], "relaxed_in": "r²SCAN", "starting_structure": "a measured one from the Crystallography Open Database"}, "ground_state": {"method": "r²SCAN", "program": "our DFT code", "energy_above_hull_meV_per_atom": 29, "magnetic_order_without_4f_moments": "antiferromagnetic"}, "notes_on_the_results": {"notes": ["The zone's boundary is listed only where a wave doubles the cell. The softest mode there has 66% of its kinetic energy on Tm, 19% on Cu and 14% on O, and moves the atoms mostly along b.", "The forces are those of its calculated antiferromagnetic order at 0 K.", "The remaining notes are on the crystal's structure and ground state.", "Without a U, the gap in r²SCAN of a compound with moments on an open d shell can be several times too narrow."]}, "run_times": {"this_property": ["Our DFT code, r²SCAN single point, 247 runs (spin-polarised): from 56 s (36 atoms, 64 k-points) to 8.5 min (72 atoms, 32 k-points) on 16 vCPUs, summing to 15 h.", "Our DFT code, PBEsol+U single point, 2 runs (36 atoms, 24 k-points, spin-polarised): 3.2 to 3.6 min each on 4 vCPUs (Intel Xeon).", "Our DFT code, PBEsol+U single point (36 atoms, 108 k-points, spin-polarised): 2.9 min on 16 vCPUs (Intel Xeon).", "Our DFT code, PBEsol+U search for the lowest filling of the orbitals (36 atoms, 6 k-points, spin-polarised, light settings): 59 s on 4 vCPUs (Intel Xeon).", "Our DFT code, PBEsol+U relaxation (36 atoms, 24 k-points, spin-polarised, 7 steps): 3.8 min on 16 vCPUs (Intel Xeon).", "Our DFT code, PBEsol+U single point with band energies, 3 runs (36 atoms, 108 k-points, spin-polarised): from 2.3 min (bands at 35 k-points) to 5.5 min (bands at 58 k-points) on 16 vCPUs, summing to 12 min.", "Our DFT code, PBEsol+U DFPT permittivity and Born charges with their ground state (36 atoms, 40 k-points, 160-point k-mesh for the field's response in a reduced basis, spin-polarised): 18 min on 32 vCPUs (Intel Xeon).", "phonopy, phonon spectrum and thermal properties from given force constants (36 atoms): 8 s on 4 vCPUs (AMD EPYC).", "phonopy, phonon density of states from given force constants (36 atoms): 3 s on 4 vCPUs (AMD EPYC).", "phonopy, phonon dispersion from given force constants (36 atoms): 2 s on 4 vCPUs (AMD EPYC).", "Together these used 252 vCPU-hours."]}}